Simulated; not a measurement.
{"formula": "KBaInSb2", "space_group": "C2/m", "property": "Mössbauer parameters", "of": {"nucleus": "121Sb"}, "method": {"name": "r²SCAN+rVV10", "program": "dft", "known_error": "In our tests its isomer shifts missed 16 measured ones by 0.5 mm/s on average, and its quadrupole couplings missed 83 measured ones of various elements, three of them Sb's, by 10% in the median."}, "notes": ["The parameters are for atoms at rest. Velocities are for the γ ray of 37.13 keV. The coupling is eQVzz, for the ground level's tabulated quadrupole moment Q of −543 mb (Stone, IAEA, INDC(NDS)-0833, 2021). A site's number counts its element's sites in the structure's order.", "The isomer shift is against InSb, from the density at the nucleus by a straight line that is fitted to the measured shifts of 16 sites. In our tests that line put InSb itself at +0.47 mm/s, and not at zero. How well it ranks similar crystals hasn't been tested.", "Spin–orbit coupling is left out, which can move the gradients at and beside In and Sb. In our tests it moved some heavy elements' by next to nothing, and Bi's in Bi₂Se₃ by over half."], "caution": "The crystal's structure or ground state is in some doubt; see the notes after the results.", "structure": {"cell": {"a": 18.301, "b": 4.843, "c": 10.089, "beta": 116.53}, "sites": [["K", "4i", 0.0846, 0, 0.4228], ["Ba", "4i", 0.2334, 0, 0.1791], ["In", "4i", 0.4382, 0, 0.1041], ["Sb", "4i", 0.1225, 0, 0.8024], ["Sb", "4i", 0.3883, 0, 0.7878]], "relaxed_in": "r²SCAN+rVV10", "starting_structure": "a calculated one from the Alexandria database"}, "values": {"sites": {"Sb1": {"isomer_shift_mm_per_s": 0.49, "quadrupole_coupling_mm_per_s": 10.84, "Vzz_1e21_V_per_m2": -24.7, "asymmetry": 0.77, "Vzz_axis": "at 89° to its shortest bond (to In)"}, "Sb2": {"isomer_shift_mm_per_s": 0.47, "quadrupole_coupling_mm_per_s": 15.55, "Vzz_1e21_V_per_m2": -35.5, "asymmetry": 0.13, "Vzz_axis": "along b"}}, "mean_isomer_shift_mm_per_s": 0.48}, "ground_state": {"method": "r²SCAN+rVV10", "program": "dft", "energy_above_hull_meV_per_atom": 69, "magnetic_order": "none"}, "notes_on_the_results": {"notes": ["By Löwdin's projections, Sb1's valence shell holds 1.57 s and 3.92 p electrons, of which the p orbital along the axis of Vzz holds 1.50 electrons, and the two across it 1.21 each on average; Sb2's valence shell holds 1.56 s and 3.93 p electrons, of which the p orbital along the axis of Vzz holds 1.55 electrons, and the two across it 1.19 each on average. These counts move charge from anions to cations, so they compare only between sites with like neighbours, and to about 0.03 electron. In our tests such counts followed large changes of a gradient, but not always those of about 10%. In a few test crystals an s electron was worth about −19 mm/s of shift, and a p electron +1.", "The remaining notes are on the crystal's structure and ground state.", "In r²SCAN+rVV10, a gap as narrow as this crystal's is often half the real one, or less."]}, "run_times": {"this_property": ["r²SCAN+rVV10 single point with electric field gradients (10 atoms, 108 k-points): 15 s on 16 vCPUs (Intel Xeon).", "r²SCAN+rVV10 single point (10 atoms, 108 k-points): 19 s on 16 vCPUs (Intel Xeon).", "Together these used 9.1 vCPU-minutes."]}}